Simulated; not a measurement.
{"material": "amorphous SiO₂/largely crystalline HfO₂ with an oxide layer of 50% B and 50% Sr", "family": "dipole layers between amorphous silica and largely crystalline hafnia", "design": {"dopant": "B", "codopant": "Sr", "share": 50}, "added_cations_1e14_per_cm2": {"B": 3.63, "Sr": 3.63}, "method": "Learned potentials made this structure. NEP89 quenched the two films, and PET-MAD relaxed them, and then, with every mass set to 25 u, melted the middle of the stack at 5000 K, held it at 3200 K for 4.5 ps, cooled it to 1400 K in 9 ps and then to 100 K, and relaxed it. r²SCAN at 500 eV (PAW, Γ point, dipole correction) then relaxed it for up to 12 steps, towards 0.12 eV/Å. Atoms tagged 0 stayed where the potentials put them, and those tagged 2 moved as one body. The undoped stacks' and crystalline oxides' values were calculated beforehand in the DFT code, with the same PAW files. A threshold shift is the vacuum step of a blank, which is the same stack with a layer of HfO₂, less this stack's.", "check_against_measurements": "This method missed its check: for six elements, differences between mean shifts were 0.32 V off, where 0.25 was allowed and predicting no change gives 0.44. That supports a large change's direction, and not its size. The other quantities are unchecked. No measured shift was compared for B. Measured with Sr alone, in other stacks: the most negative of five caps of unknown dose (Kirsch et al., Applied Physics Letters, 2008), whose shifts were 0.25 to 0.6 V in size (Sivasubramani et al., VLSI Symposium 2007).", "limits": "There is no silicon channel, gate metal or fixed charge, and the layer was put at the interface by hand. The potentials have no explicit long-range electrostatics. PET-MAD's energies favour large dipoles more than r²SCAN's do, so it probably exaggerates differences between layers. The slab's free faces can set its gap. The melt's height is fixed by an assumed volume for each oxide, which the added thickness mostly repeats.", "note": "This is one small glass. Its step scatters from glass to glass by 0.6 to 1.2 V, depending on the layer, so only the mean of many is a prediction. A state's shares are as the DFT code divides it among the atoms, and another division would give other shares.", "zero_of_the_shifts": "The blank only adds HfO₂ to HfO₂, which should shift nothing, yet its vacuum step lies 0.26 ± 0.05 V from that of the stack with no layer, for an unknown cause. So the zero of these shifts is unsure by about that much, and those from the blank were mostly more negative than the measured ones.", "threshold_shift_of_all_cells_V": {"mean": -0.779, "standard_error": 0.09, "cells": 127, "mean_from_the_stack_with_no_layer": -0.516}, "r2SCAN": {"vacuum_step_hafnia_less_silica_eV": -0.094, "slab_gap_eV": 3.916, "highest_filled_state_shares": {"O": 0.95, "Si": 0.0, "Hf": 0.02, "B": 0.01, "Sr": 0.01}, "lowest_empty_state_shares": {"O": 0.63, "Si": 0.33, "Hf": 0.0, "B": 0.0, "Sr": 0.03}, "threshold_shift_V": -0.872, "largest_force_left_eV_per_angstrom": 0.099, "dopants": {"B": {"effective_coordination_number": 3.16, "oxygen_bond_angstrom": 1.405, "share_of_its_oxygens_on_Si": 0.33, "share_of_its_oxygens_on_Hf": 0.5}, "Sr": {"effective_coordination_number": 4.45, "oxygen_bond_angstrom": 2.542, "share_of_its_oxygens_on_Si": 0.53, "share_of_its_oxygens_on_Hf": 0.47}}, "Si_O_Si_bridges": 43, "oxygens_on_one_Si": 10, "O_O_bonds": 0}, "HSE06_on_that_structure": {"vacuum_step_hafnia_less_silica_eV": -0.179, "slab_gap_eV": 4.913}, "structure_from_the_learned_potentials": {"cell_angstrom": [10.5, 10.5, 29.0], "elements": "O Si Si Si O O O Si O O O O O O O Si O O Si Si O O Si O O Si O O Si O Si O Si O Si O O O Si O O O O O Si Si O O O Si O O O O Si O O Si O O O O O Si O Si O Si Si Si O O O O Hf O O O Hf Hf O Hf O Hf Hf O O Hf O O O O Hf O O O O Hf Hf O O O Hf O O Hf O O O O Hf O Hf Hf O O Hf Hf Hf O O O O O O O O O Hf O O Hf Hf Hf Hf O O O O Hf O O O O B B O Sr Sr O O O O O O B O Sr Sr B O O", "tags": "000101011001010100111011011100010111100000010000100101010111101011000101121212111112222212121112122222221121222112121211212212111121221211222111111111111111111111", "positions_angstrom": [[7.743, 0.365, 5.635], [9.655, 6.299, 8.254], [7.18, 1.645, 6.51], [10.025, 5.98, 11.224], [1.966, 5.513, 5.837], [2.271, 3.435, 9.651], [10.245, 7.582, 7.469], [2.58, 9.286, 10.369], [3.452, 0.121, 10.736], [6.762, 8.245, 5.441], [7.498, 1.3, 8.088], [9.888, 3.148, 9.341], [8.402, 5.485, 7.603], [5.736, 1.362, 11.646], [0.429, 5.288, 8.175], [9.471, 3.011, 10.94], [3.124, 0.401, 6.862], [3.268, 7.054, 7.599], [0.629, 9.292, 15.587], [2.195, 5.765, 12.429], [5.834, 7.145, 12.064], [9.973, 4.476, 5.884], [4.591, 6.916, 11.148], [3.687, 0.59, 13.395], [5.882, 6.712, 7.428], [0.802, 8.267, 12.645], [7.607, 10.325, 12.839], [7.298, 10.278, 10.202], [1.796, 0.036, 7.731], [5.55, 1.588, 6.311], [4.544, 6.226, 8.186], [1.24, 9.102, 11.296], [3.195, 3.532, 8.278], [9.425, 6.574, 9.838], [2.543, 3.662, 14.712], [4.137, 3.407, 14.624], [1.821, 3.943, 16.096], [1.057, 1.199, 8.626], [6.973, 10.341, 8.637], [4.412, 6.795, 5.301], [4.245, 4.676, 7.804], [9.366, 8.758, 5.449], [4.045, 2.17, 8.387], [3.704, 5.674, 11.846], [7.913, 9.271, 6.03], [8.308, 4.665, 6.206], [7.144, 5.593, 5.402], [2.264, 9.379, 8.777], [2.013, 4.716, 13.599], [2.872, 6.86, 6.022], [5.365, 10.351, 8.279], [4.95, 6.235, 9.723], [7.734, 9.245, 7.678], [3.564, 8.082, 10.735], [6.051, 6.814, 5.816], [0.434, 2.253, 11.22], [7.751, 3.126, 6.18], [7.297, 0.691, 11.58], [1.269, 7.941, 16.175], [2.003, 7.254, 13.017], [0.589, 9.225, 13.902], [1.903, 3.441, 7.266], [9.952, 7.27, 12.303], [0.908, 4.65, 6.743], [1.104, 5.601, 11.228], [4.18, 1.013, 11.835], [0.64, 10.018, 6.76], [0.274, 8.526, 6.269], [4.538, 0.976, 7.429], [0.912, 2.494, 9.621], [1.712, 7.989, 5.631], [9.252, 4.548, 11.56], [6.71, 4.147, 16.293], [2.142, 5.825, 21.878], [9.879, 2.349, 19.58], [10.115, 2.33, 21.671], [5.971, 9.38, 18.201], [2.142, 9.326, 21.88], [4.539, 2.289, 19.537], [4.542, 5.886, 19.651], [5.931, 2.212, 18.069], [9.841, 5.833, 19.535], [0.682, 9.331, 18.223], [3.608, 9.324, 23.278], [6.272, 0.581, 22.176], [7.388, 2.332, 21.878], [4.86, 5.83, 21.694], [6.272, 7.579, 22.176], [0.658, 2.294, 17.97], [4.903, 0.578, 23.65], [1.946, 2.186, 14.151], [7.718, 4.081, 23.695], [9.841, 9.332, 19.637], [5.996, 4.141, 19.919], [8.481, 2.355, 17.954], [7.385, 9.331, 21.881], [3.44, 0.571, 19.77], [3.608, 2.324, 23.278], [8.865, 2.329, 23.259], [10.157, 7.58, 23.625], [7.717, 0.582, 23.694], [10.113, 5.828, 21.671], [3.607, 5.824, 23.276], [4.86, 9.33, 21.695], [8.293, 5.816, 18.052], [1.973, 0.504, 18.229], [2.46, 7.574, 23.694], [8.51, 9.399, 17.997], [2.46, 4.074, 23.694], [4.903, 7.576, 23.651], [1.028, 0.574, 22.159], [3.392, 7.518, 19.681], [1.873, 7.643, 18.126], [1.028, 4.074, 22.156], [3.25, 2.179, 17.82], [2.46, 0.574, 23.699], [7.285, 4.024, 18.272], [8.865, 5.828, 23.258], [1.929, 3.981, 18.12], [0.824, 5.773, 18.123], [10.158, 4.076, 23.627], [8.76, 4.07, 19.79], [10.155, 0.579, 23.626], [4.903, 4.078, 23.652], [5.978, 7.518, 20.023], [4.861, 2.331, 21.695], [5.954, 0.627, 20.079], [7.541, 8.246, 16.214], [4.528, 9.307, 19.561], [0.723, 7.558, 19.997], [2.143, 2.323, 21.88], [7.272, 7.651, 18.237], [1.027, 7.575, 22.156], [8.864, 9.329, 23.258], [7.249, 0.594, 18.426], [7.387, 5.83, 21.879], [8.704, 7.61, 19.73], [0.785, 3.987, 19.971], [7.718, 7.579, 23.693], [6.272, 4.08, 22.177], [10.113, 9.329, 21.671], [3.457, 4.124, 19.522], [0.776, 0.63, 20.001], [8.722, 0.605, 19.843], [8.229, 9.49, 16.441], [6.306, 5.133, 15.424], [3.418, 5.948, 17.548], [5.558, 4.279, 12.725], [9.84, 1.65, 15.895], [3.316, 2.396, 12.11], [5.061, 5.822, 15.704], [3.194, 9.334, 17.942], [5.7, 6.085, 17.936], [8.189, 2.103, 11.371], [7.49, 0.274, 16.344], [4.67, 5.96, 16.977], [9.511, 9.631, 15.759], [7.46, 7.958, 13.674], [4.995, 1.556, 15.938], [2.884, 1.753, 13.294], [1.341, 0.175, 16.126], [6.89, 5.429, 14.263]]}, "structure_after_r2SCAN": {"cell_angstrom": [10.5, 10.5, 29.0], "elements": "O Si Si Si O O O Si O O O O O O O Si O O Si Si O O Si O O Si O O Si O Si O Si O Si O O O Si O O O O O Si Si O O O Si O O O O Si O O Si O O O O O Si O Si O Si Si Si O O O O Hf O O O Hf Hf O Hf O Hf Hf O O Hf O O O O Hf O O O O Hf Hf O O O Hf O O Hf O O O O Hf O Hf Hf O O Hf Hf Hf O O O O O O O O O Hf O O Hf Hf Hf Hf O O O O Hf O O O O B B O Sr Sr O O O O O O B O Sr Sr B O O", "tags": "000101011001010100111011011100010111100000010000100101010111101011000101121212111112222212121112122222221121222112121211212212111121221211222111111111111111111111", "positions_angstrom": [[7.743, 0.365, 5.635], [9.655, 6.299, 8.254], [7.18, 1.645, 6.51], [9.974, 5.977, 11.199], [1.966, 5.513, 5.837], [2.269, 3.439, 9.644], [10.245, 7.582, 7.469], [2.552, 9.298, 10.372], [3.396, 0.152, 10.711], [6.762, 8.245, 5.441], [7.498, 1.3, 8.088], [9.89, 3.143, 9.308], [8.402, 5.485, 7.603], [5.734, 1.337, 11.574], [0.429, 5.288, 8.175], [9.457, 3.006, 10.903], [3.124, 0.401, 6.862], [3.268, 7.054, 7.599], [0.47, 9.276, 15.51], [2.112, 5.774, 12.388], [5.782, 7.08, 12.092], [9.973, 4.476, 5.884], [4.544, 6.919, 11.156], [3.694, 0.611, 13.353], [5.882, 6.712, 7.428], [0.727, 8.269, 12.601], [7.594, 10.343, 12.833], [7.311, 10.249, 10.19], [1.796, 0.036, 7.731], [5.55, 1.588, 6.311], [4.544, 6.226, 8.186], [1.189, 9.09, 11.248], [3.195, 3.532, 8.278], [9.38, 6.578, 9.816], [2.402, 3.641, 14.642], [4.005, 3.423, 14.58], [1.632, 3.893, 15.998], [1.057, 1.199, 8.626], [6.973, 10.341, 8.637], [4.412, 6.795, 5.301], [4.245, 4.676, 7.804], [9.366, 8.758, 5.449], [4.045, 2.17, 8.387], [3.62, 5.688, 11.809], [7.913, 9.271, 6.03], [8.308, 4.665, 6.206], [7.144, 5.593, 5.402], [2.264, 9.379, 8.777], [1.883, 4.699, 13.523], [2.872, 6.86, 6.022], [5.365, 10.351, 8.279], [4.919, 6.26, 9.723], [7.734, 9.245, 7.678], [3.562, 8.124, 10.761], [6.051, 6.814, 5.816], [0.423, 2.269, 11.205], [7.751, 3.126, 6.18], [7.293, 0.68, 11.556], [1.132, 7.919, 16.059], [1.924, 7.258, 12.986], [0.479, 9.251, 13.821], [1.903, 3.441, 7.266], [9.889, 7.26, 12.268], [0.908, 4.65, 6.743], [1.052, 5.621, 11.159], [4.179, 1.022, 11.795], [0.64, 10.018, 6.76], [0.274, 8.526, 6.269], [4.538, 0.976, 7.429], [0.911, 2.497, 9.615], [1.712, 7.989, 5.631], [9.22, 4.535, 11.522], [6.61, 4.053, 16.211], [1.961, 5.775, 21.785], [9.719, 2.292, 19.497], [9.934, 2.28, 21.578], [5.823, 9.325, 18.128], [1.962, 9.276, 21.788], [4.375, 2.242, 19.45], [4.388, 5.833, 19.56], [5.785, 2.172, 17.998], [9.699, 5.782, 19.439], [0.532, 9.281, 18.121], [3.427, 9.274, 23.185], [6.092, 0.532, 22.083], [7.207, 2.283, 21.786], [4.679, 5.781, 21.601], [6.092, 7.529, 22.084], [0.502, 2.243, 17.884], [4.722, 0.528, 23.558], [1.88, 2.16, 14.041], [7.537, 4.032, 23.602], [9.692, 9.278, 19.545], [5.828, 4.09, 19.842], [8.328, 2.297, 17.884], [7.204, 9.281, 21.788], [3.271, 0.526, 19.676], [3.427, 2.274, 23.185], [8.684, 2.28, 23.166], [9.976, 7.53, 23.533], [7.536, 0.532, 23.601], [9.932, 5.779, 21.578], [3.426, 5.775, 23.183], [4.679, 9.28, 21.602], [8.171, 5.76, 17.96], [1.814, 0.462, 18.141], [2.279, 7.524, 23.602], [8.368, 9.352, 17.909], [2.279, 4.025, 23.601], [4.722, 7.526, 23.558], [0.847, 0.525, 22.066], [3.231, 7.454, 19.554], [1.722, 7.603, 18.01], [0.847, 4.025, 22.063], [3.106, 2.132, 17.718], [2.279, 0.524, 23.606], [7.141, 3.972, 18.219], [8.684, 5.779, 23.166], [1.762, 3.919, 18.028], [0.697, 5.729, 18.025], [9.977, 4.026, 23.534], [8.594, 4.02, 19.714], [9.974, 0.529, 23.534], [4.722, 4.028, 23.56], [5.813, 7.461, 19.927], [4.68, 2.282, 21.602], [5.778, 0.578, 19.984], [7.368, 8.2, 16.149], [4.363, 9.257, 19.465], [0.561, 7.51, 19.891], [1.962, 2.273, 21.788], [7.127, 7.59, 18.167], [0.846, 7.526, 22.064], [8.683, 9.279, 23.166], [7.094, 0.537, 18.364], [7.206, 5.78, 21.786], [8.546, 7.559, 19.65], [0.614, 3.946, 19.87], [7.537, 7.529, 23.6], [6.092, 4.03, 22.084], [9.932, 9.279, 21.578], [3.294, 4.088, 19.403], [0.606, 0.579, 19.903], [8.556, 0.547, 19.772], [8.071, 9.441, 16.377], [6.303, 5.091, 15.368], [3.317, 5.913, 17.36], [5.457, 4.355, 12.754], [9.635, 1.614, 15.826], [3.344, 2.421, 12.063], [5.058, 5.8, 15.588], [3.047, 9.296, 17.843], [5.579, 6.001, 17.852], [8.187, 2.083, 11.314], [7.345, 0.229, 16.271], [4.584, 5.912, 16.849], [9.342, 9.547, 15.653], [7.43, 7.933, 13.705], [4.894, 1.551, 15.868], [2.885, 1.776, 13.243], [1.152, 0.166, 16.048], [6.949, 5.382, 14.233]]}, "run_times": ["melt and quench of 2 cells with the learned potential PET-MAD, 64 runs (162 atoms): 2,868 to 6,389 s each on 4 vCPUs (AMD EPYC).", "r²SCAN relaxation, 128 runs (162 atoms): 114 to 1,656 s each on 16 vCPUs (AMD EPYC, Intel Xeon).", "HSE06 single point, 4 runs (162 atoms): 556 to 766 s each on 16 vCPUs (AMD EPYC, Intel Xeon)."]}